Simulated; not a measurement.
{"formula": "LuCuO3", "space_group": "Pnma", "property": "lattice thermal conductivity", "of": {"temperature_K": 600}, "method": {"name": "the phonons' Boltzmann equation with three-phonon, four-phonon and isotope scattering, and wave-like tunnelling between branches, on forces from r²SCAN", "program": "The DFT code, phono3py 4.13 and FourPhonon 1.3, with our own scripts for the force constants", "known_error": "In our test of r²SCAN near 300 K on 44 crystals that are bonded in three dimensions, it lay typically 13% above single crystals' measured values and 50% above polycrystals', and one in ten was off by a factor of 2."}, "notes": ["The crystal is taken as perfectly ordered, and any mixing of its elements on one kind of site, as in a solid solution, would usually lower the conductivity, and greatly if their masses differ widely.", "The conductivity is a mean over directions, for the perfect lattice as it is at 0 K, whether or not that survives to this temperature.", "The force constants were fitted to the forces in 70 randomly displaced supercells, with Born charges found by perturbation theory with r²SCAN.", "The strongest bonds set the cubic forces' share, which says little of a loosely held atom.", "The carriers' medians are weighted by the heat that each mode carries, and that of the free path needn't be the product of the other two. These medians follow whichever modes still carry the heat, so more scattering can raise them.", "The carriers' speed along a direction is only its part that way, and the figures that name no direction are of the mean.", "Branches are counted from the lowest at each wavevector.", "The phonons' mesh has 441 wavevectors, and a listed mode's share of the heat is that of all its equivalent wavevectors together. The modes nearest Γ also stand for the longer waves that the mesh misses, so their shares, and those of the lowest frequencies, depend on the mesh.", "Tunnelling between branches is in the conductivity, and is left out of the shares of the heat and of the medians.", "The grains' walls are taken to scatter every phonon. The values by axis within one grain have the bulk crystal's tunnelling.", "Wavevectors q are in the reciprocal axes of the conventional cell."], "caution": "The crystal's structure or ground state is in some doubt; see the notes after the results.", "values": {"conductivity_W_per_m_K": 3.7, "conductivity_by_axis_W_per_m_K": {"a": 2.5, "b": 5.3, "c": 3.2}, "isotopically_pure_conductivity_W_per_m_K": 3.7, "conductivity_in_100_nm_grains_W_per_m_K": 3.0, "conductivity_by_axis_within_one_100_nm_grain_W_per_m_K": {"a": 2.0, "b": 4.4, "c": 2.5}, "frequency_below_which_heat_is_carried_in_100_nm_grains_cm-1": {"50%": 79, "90%": 395}, "percent_of_heat_by_the_lowest_three_branches_in_100_nm_grains": 54, "lattice_thermal_diffusivity_mm2_per_s": 1.0, "isochoric_heat_capacity_MJ_per_m3_K": 3.57, "heat_carriers": {"median_free_path_nm": 13, "median_speed_km_per_s": 2.6, "median_lifetime_ps": 4.9, "percent_of_heat_capacity_that_carries_half_the_heat": 1.0}, "heat_carriers_along_the_best_direction": {"median_speed_km_per_s": 2.2, "median_lifetime_ps": 3.4, "percent_of_heat_capacity_that_carries_half_the_heat": 1.1}, "heat_carriers_along_the_worst_direction": {"median_speed_km_per_s": 1.9, "median_lifetime_ps": 6.3, "percent_of_heat_capacity_that_carries_half_the_heat": 0.32}, "frequency_below_which_heat_is_carried_cm-1": {"50%": 67, "90%": 323}, "percent_of_heat_by_frequency_cm-1": {"0 to 50": 34, "50 to 100": 35, "100 to 150": 11, "150 to 200": 3, "200 to 250": 4, "250 to 300": 2, "300 to 350": 1, "350 to 400": 2, "400 to 450": 2, "450 to 500": 2, "over 500": 4}, "percent_of_heat_by_branch": {"1": 19, "2": 23, "3": 21, "4": 3, "5": 3, "6": 2, "7 to 60": 30}, "modes_that_carry_the_most_heat": [{"branch": 3, "at": "q = (0, 1/7, 0)", "equivalent_wavevectors": 2, "frequency_cm-1": 42, "speed_km_per_s": 5.8, "lifetime_ps": 19, "percent_of_heat": 3.0}, {"branch": 3, "at": "q = (0, 0, 1/9)", "equivalent_wavevectors": 2, "frequency_cm-1": 37, "speed_km_per_s": 5.0, "lifetime_ps": 22, "percent_of_heat": 2.7}, {"branch": 3, "at": "q = (1/7, 1/7, 0)", "equivalent_wavevectors": 4, "frequency_cm-1": 57, "speed_km_per_s": 5.3, "lifetime_ps": 11, "percent_of_heat": 2.7}, {"branch": 3, "at": "q = (1/7, 0, 0)", "equivalent_wavevectors": 2, "frequency_cm-1": 35, "speed_km_per_s": 4.5, "lifetime_ps": 22, "percent_of_heat": 2.4}, {"branch": 3, "at": "q = (1/7, 1/7, 1/9)", "equivalent_wavevectors": 8, "frequency_cm-1": 67, "speed_km_per_s": 4.9, "lifetime_ps": 6.0, "percent_of_heat": 2.2}, {"branch": 1, "at": "q = (1/7, 0, 1/9)", "equivalent_wavevectors": 4, "frequency_cm-1": 28, "speed_km_per_s": 2.6, "lifetime_ps": 38, "percent_of_heat": 2.2}, {"branch": 3, "at": "q = (0, 1/7, 1/9)", "equivalent_wavevectors": 4, "frequency_cm-1": 55, "speed_km_per_s": 5.3, "lifetime_ps": 9.4, "percent_of_heat": 2.2}, {"branch": 2, "at": "q = (0, 1/7, 1/9)", "equivalent_wavevectors": 4, "frequency_cm-1": 31, "speed_km_per_s": 3.0, "lifetime_ps": 26, "percent_of_heat": 1.9}], "heat_capacity_weighted_anharmonic_linewidth_percent_of_frequency": 3.4, "cubic_forces_at_classical_thermal_displacements_percent_of_harmonic": 22, "four_phonon_percent_of_heat_carrying_phonons_scattering": 10, "tunnelling_percent_of_conductivity": 12}, "structure": {"cell": {"a": 6.124, "b": 6.878, "c": 5.133}, "sites": [["Lu", "4c", 0.1036, 0.25, 0.4763], ["Cu", "4a", 0, 0, 0], ["O", "4c", 0.4499, 0.25, 0.6274], ["O", "8d", 0.1544, 0.5522, 0.7026]], "relaxed_in": "r²SCAN", "starting_structure": "a calculated one from the Open Quantum Materials Database"}, "ground_state": {"method": "r²SCAN", "program": "dft", "energy_above_hull_meV_per_atom": 47, "magnetic_order": "none"}, "notes_on_the_results": {"notes": ["The conductivity would be 11% higher without four-phonon scattering, and unchanged in the relaxation-time approximation.", "Our own correction for the longest sound waves, which phono3py's mesh samples poorly, gives 11% of the conductivity.", "Tunnelling isn't calculated again for the mean values without four-phonon scattering, with one isotope of each element and in grains, but is held at 0.44 W/(m K).", "By the fitted force constants, the lowest optical mode at Γ is 78 cm⁻¹, moving the atoms mostly along b, with 78% of its kinetic energy on Lu and 19% on Cu; and the lowest mode of the waves that double the cell, at q = (1/2, 0, 0), is 61 cm⁻¹, moving the atoms mostly along c, with 67% of its kinetic energy on Lu, 22% on Cu and 11% on O.", "A separate calculation of its harmonic spectrum, by frozen waves, found no imaginary mode at its own wavevectors.", "The remaining notes are on the crystal's structure and ground state.", "Learned potentials relaxed some other structures of this formula and put them higher, and DFT didn't calculate them, so one may still be lower.", "In r²SCAN, a gap as narrow as this crystal's is often half the real one, or less."]}, "run_times": {"this_property": ["Drawing of randomly displaced supercells: 3 s on 4 vCPUs (AMD EPYC).", "r²SCAN single point, 74 runs: from 33 s (60 atoms, 24 k-points) to 3.6 min (100 atoms, 48 k-points) on 16 vCPUs (AMD EPYC), summing to 95 min.", "r²SCAN DFPT permittivity and Born charges with their ground state (20 atoms, 180 k-points, further k-points of its own for the field's response): 92 s on 16 vCPUs (AMD EPYC).", "phono3py and FourPhonon, phonon Boltzmann transport with three-phonon scattering and randomly sampled four-phonon processes, after a fit of force constants to given forces (20 atoms, 441 three-phonon q-points): 4.1 min on 16 vCPUs (Intel Xeon).", "Together these used 27 vCPU-hours."]}}